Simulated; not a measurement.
{"film": "CoSi2", "face": "CoSi₂(110)", "precursor": "Co(iPr-amd)2", "co_reactants": ["SiH4"], "abbreviations": {"HiPr-amd": "N,N'-diisopropylacetamidine, C8H18N2", "iPr-amd": "N,N'-diisopropylacetamidinate, C8H17N2"}, "about": "A calculated cycle of thermal atomic layer deposition (ALD), in growth on one face of the film itself, so it says nothing of nucleation on another material. Its values are calculated, and use a measurement only where they say so. The precursor and the process may never have been tried, and volatility wasn't calculated. * marks an adsorbed species, (g) a gas and (s) a solid. Formulas show which atoms are joined, and no multiple bonds.", "caveat": "In rev-vdW-DF2's tests of this slab with Cl, CO and an adatom, a finer k-mesh than the energies' moved an energy of adsorption by up to 0.03 eV (1.8%), a wider cell (where the site was the same) by 0.02 eV (1.3%), and more held layers by 0.03 eV (1.8%), where the percentages are of those energies' mean size.", "series": ["Thermal ALD on CoSi₂(110) with SiH4, in which the metal's precursor changes", "Thermal ALD on CoSi₂(110) from Co(iPr-amd)2, in which the co-reactant changes", "Thermal ALD from Co(iPr-amd)2 and SiH4, in which the film or its face changes"], "conditions": "Co(iPr-amd)2 at 10 Pa for 2 s, then SiH4 at 100 Pa for 10 s, each followed by 5 s in vacuum.", "method": {"slab": "The slab was cut from the crystal at rev-vdW-DF2's lattice (a = 5.349 Å), and is 7.6 Å thick, with its lowest 60% of atoms held and Co and Si outermost. In rev-vdW-DF2 its surface energy is 16% above that of the lowest face that was tried, (111), at chemical potentials midway between those of the film's equilibria with its two neighbouring solids.", "dft": "Plane-wave PAW DFT in our DFT code. Each adsorbed fragment and each step was calculated alone on a slab about 11 to 14 Å wide. Learned potentials proposed poses and paths, and rev-vdW-DF2 gave the structures and the adsorbates' harmonic vibrations. r²SCAN+rVV10, optB88-vdW and RPBE are single points on those. optB88-vdW is close kin to rev-vdW-DF2, so their agreement shows little. RPBE has no dispersion, and can leave a molecule unbound on those structures, which acts as a false barrier to its landing, so its kinetics means little for bulky precursors.", "network": "The steps were listed by rule: the loss of each ligand, the scissions of small fragments, chosen transfers of H and of ligands, and the ways to volatile products. A step outside that list may be faster. A metal complex or silane that any of our cycles doses is taken only in the pose in which it lands, even where a step makes it on the face. Some have a form that is lower by 0.2 to about 2 eV, so such a step can be far too slow. A larger ligand breaks down only by the one or two routes that a rough search with the learned potential PET-MAD found easiest, and takes H in one order. That choice matters: for one Ru precursor, adding other cycles' carbon fragments cut the growth 7 to 600 times, and the precursor's own deposition thousands of times.", "rates": "Harmonic transition-state theory, on the adsorbates' own modes less a saddle's lowest, with those under 50 cm⁻¹ raised to that, and ideal gases with their full entropy. There's no tunnelling, and equivalent paths count once. Diffusion and a molecule's landing in its adsorbed state are assumed to have no barrier. An atom joins or leaves a solid, with no barrier, as a bare adatom. On a flat face a lone one usually lies well above the solid, so the last ligand may leave more easily at a real step or island. A metal atom can also do so with one of the face's O, as at a kink, and in a further run with one halogen. Either can give etching, which may or may not be real. Where DFT's layers of a compound film's own elements, or of Al or Zn, gather into islands, atoms also pass straight between those and the solids, which can speed etching as well as growth, though a step's values are a lone adatom's. Other atoms first have to leave theirs.", "simulation": "Our own mean-field rate equations, with 15 sites a nm² and nothing fitted to measurements, ran from the clean face for up to 100 cycles. Residues can go on building up for thousands, so even a growth that isn't marked as still changing may later fall, or stop. By-products never return, one with a metal, Si or B but no C or H leaves no faster than its vapour pressure in that functional allows (where it isn't also a reactant, and the calculated solids and 100 Pa of O2 can make it up; RPBE's is often many powers of ten above the others', and can give false etching), and the face keeps its structure. In a cycle, residues stay on top and block the face, and a solid that their chemical potentials favour is only noted. The precursor was also run by itself, on the steps that all its cycles on this face share, and once more with its metal's carbides, nitrides, oxides and phosphides free to grow and one atomic layer of the film within reach. Any carbon of its own can also become graphite, with no barrier, in a third such run, and in no other. In those three its own O, and its N except on a nitride, are crowded as its other fragments are. No other solid has a surface of its own, so the model can miss the growth of an oxide that ends a real window. The cycles ended sooner only where they repeated exactly, or were very slow to integrate. Any others are marked as still changing if their deposit varied by over 5% plus 0.005 atoms a nm² in the last 30, unless they swing. A swing's mean can depend on the time steps. The metal and each calculated compound of the film's two elements can grow, with no barrier to nucleation or to mixing, though a bare metal atom reaches a compound only through its pure solid, and one atomic layer of the earlier film can react in each cycle, or in the whole of a reactant's run by itself. Many windows rest on that depth. Si or B that nothing takes up stays adsorbed, so its dose limits itself by assumption. Bare foreign adatoms that are under 1e-20 a site name no solid, unless the face also holds islands of them, or bare carbon chains.", "crowding": "A fragment's binding weakens as in DFT's layers of it, or of one with the same two or more atoms other than H, and steeply beyond the densest, which a small cell can make too sharp for a large ligand. Any other, and NH3, is raised by the layer's spreading pressure times its van der Waals footprint, and if it's volatile by at most its binding. Any attraction in DFT's layers is left out, unless single atoms gather into islands. A gas with a calculated vapour pressure counts as volatile above 1e-4 Pa, a sharp switch that can itself start or stop the growth. Only this cycle's own layers lend their curves, so another cycle on this face may crowd the same fragment differently. A molecule that may lie on top of the layer takes almost no room, so one that evaporates slowly can pile up past a layer. A metal complex's saddle is raised as its reactants are, and any other by the mean of its two sides. There are no hydrogen bonds between unlike species, so NH3 and H2O are hindered too much. In 5678 of our rev-vdW-DF2 calculations of a fragment or a saddle in a layer of another, made after this rule was chosen, the mean rise was 0.52 eV, and 0.80 eV by this rule, whose mean error was 0.50 eV (77% of the rises' mean size). 40% of those layers were of O, CO, Cl or F, and 75% on pure metals. A full layer can jam, since a step's products need their whole size in it, which can give a false lack of growth. Growth can be very sensitive to those sizes: making one residue 7% smaller cut one cycle's a hundredfold, and giving fragments that differ only in H their own sizes, in place of one, moved some onsets by over 200 K, in several functionals alike. The model also assumes that H crowds only H, that bare metal atoms crowd only each other, that a co-reactant's own O, N, halogen, Si, B, Al or Zn species crowd only each other (but for O beside a halide or oxide precursor), and that all the rest crowd each other. In DFT's layers those groups do crowd each other. The assumption stands in for a real layer's defects and for reactions on top of it, so the groups' amounts can add up to more than a real face holds. One further run has a single group. Where a layer was calculated in two cells, and its lone fragment binds more strongly in the wider one than in the narrower, that gain is left out, as is any smaller repulsion."}, "checks_against_measurements": ["This model missed our pass mark against published processes (70% of each outcome right, and temperatures within 50 K, better than guessing their median and 75% in order). So did an earlier version, whose cases guided its changes. It ran at its own doses, on flat faces, and is fitted to no case, but wasn't built blind to any. Growth counted, self-limited or not, at any temperature that the paper tried, unless one foreign solid stayed favoured. The figures are rev-vdW-DF2's. Its new cases are too few for a pass. Of 6 processes that grew the metal, it grew it in 3, but all of those are just old cases with one more dose. In 6 that grew an oxide or a nitride, it grew no metal, but nothing else either. For 7 precursors, its temperatures of decomposition were a mean 219 K from the published ones (42% of the absolute temperature; +162 K with its sign), or 120 K (23%; +40 K) if their carbon can become graphite, against 85 K for guessing their median. Many of the published ones are only upper bounds, and one is disputed. On the old cases, which are no test of the changes, it grew the metal in 19 of the 24 that did (RPBE in 4, and rev-vdW-DF2 in 2 if every adsorbate crowds every other), and wrongly in 3 of the 11 that didn't. It was off by 78 K (16%; +58 K) in 18 lowest reported temperatures of growth, against 47 K for guessing, and by 267 K (50%; +255 K) in 8 of decomposition, or 126 K (24%; +37 K) with graphite, against 86 K. Temperatures outside 50 to 650 °C count as those ends, and without graphite 9 of the 15 precursors didn't decompose below 650 °C. Most of the processes that grew the metal burn the ligands of Ru, Rh or Ir, and none confirms the model's growth from a chloride, or of a silicide or an aluminide.", "The model also missed our pass mark on published processes for Co, Cu, Ni, Pt, W and four nitrides, with no silicide or aluminide among them. They were listed beforehand, but the model was then changed after runs on closely related cycles, and a few weren't calculated. In rev-vdW-DF2 it grew the metal in 13 of 15 that did (7 if every adsorbate crowds every other, and 4 in RPBE), though two of those were only a Cu precursor's own decomposition. The count stayed at 13 until more of nitrogen's steps were added, which made it 14, but that came after these results had been seen, so the gain is no test. It grew the metal in just 2 of 12 more that had been set aside as poorer tests. It grew a conducting nitride in 2 of 10 that did, and only from 450 °C. Of 28 that gave an oxide, another nitride or nothing, it wrongly grew the conductor in 11 (4 with that crowding), and nothing in 14. With O₂ or O₃ as the only co-reactant, all 12 processes of Co, Cu, Ni and W really gave oxides, but it gave the metal in 7. It was off by a mean 122 K (23% of the absolute temperature; +89 K with its sign) in 11 lowest reported temperatures of growth, most of all on the nitrides, against 79 K for guessing their median. In 11 temperatures of decomposition, many only bounds and none on Cu or Ni, it was off by 264 K (51%; +264 K), or 135 K (26%; +84 K) with graphite, against 66 K. Those figures count as 650 °C the 2 that didn't grow below that, and the 7 that didn't decompose (1 with graphite).", "Against the tabulated enthalpies of 26 whole reactions of 12 precursors (halides, carbonyls and RuO₄), for each molecule of precursor, the mean absolute error was 1.57 eV (47% of the mean size) in rev-vdW-DF2, 1.59 (47%) in r²SCAN+rVV10, 1.94 (57%) in optB88-vdW and 1.76 (52%) in RPBE. Every one was too far uphill in every method, so the methods' spread doesn't show this error. VASP repeated three of them in all but RPBE, and was a further 0.05 to 0.36 eV uphill (2% to 13% of the error). In rev-vdW-DF2, 93 differences between them of over 0.3 eV (5.1 on average) were 15% off, and 95% had the right sign. So rev-vdW-DF2 missed our pass mark (0.5 eV and 15%). For 3 that burn two precursors' ligands, the mean absolute error was 5.53 eV (8.9% of the mean size) in rev-vdW-DF2, 4.46 (7.1%) in r²SCAN+rVV10, 5.67 (9.1%) in optB88-vdW and 4.88 (7.8%) in RPBE. So rev-vdW-DF2 missed our pass mark (the same).", "Against 15 barriers of small molecules on Ru, Rh, Ir and NiAl, derived from measurements (three are those of functionals that match molecular beams, one of them RPBE), the mean absolute error was 0.41 eV (46% of the mean size) in rev-vdW-DF2, 0.50 (55%) in r²SCAN+rVV10, 0.35 (39%) in optB88-vdW and 0.16 (18%) in RPBE. On average rev-vdW-DF2 put the 7 from the gas 0.56 eV (77%) too low, the 5 splittings on the surface 0.29 eV (31%) too low and the 3 recombinations 0.28 eV (22%) too high. In rev-vdW-DF2, 29 differences between them of over 0.2 eV (0.87 on average) were 58% off, and 86% had the right sign. So rev-vdW-DF2 missed our pass mark (0.2 eV and 25%, with differences under 50% off and 85% right in sign). RPBE met it. Trends between faces are barely tested. No measured case had a halogen, a precursor or a large ligand, or was on Mo or a silicide.", "Against 9 binding energies of H, O and small molecules on Ru, Rh and Ir, derived from measurements, the mean absolute error was 0.33 eV (29% of the mean size) in rev-vdW-DF2, 0.49 (43%) in r²SCAN+rVV10, 0.33 (29%) in optB88-vdW and 0.29 (25%) in RPBE. In rev-vdW-DF2, all of them were too strong. RPBE's error is mostly that of NH₃ and two alkanes, which it binds too weakly or not at all. In rev-vdW-DF2, 7 differences between them of over 0.2 eV (0.61 on average) were 25% off, and 100% had the right sign. So rev-vdW-DF2 missed our pass mark (0.2 eV and 25%, with differences under 50% off and 85% right in sign). Trends between faces are barely tested. No measured case had a halogen, a precursor or a large ligand, or was on Mo or a compound."], "this_network": {"fragments": 82, "steps": {"with a saddle": 111, "with no saddle on their lowest proposed path": 1, "with an estimated top": 1, "dropped, since a fragment of theirs falls apart by itself": 1}, "layers": 16}, "how_steps_are_given": "Each functional's list is the reaction energy and the barrier (electronic, in eV), and log10 of the rate constant per second at 200, 300 and 400 °C. All are for the bare face, and count from reactants that lie apart, so crowding changes them. A rate is the constant times each reactant's coverage, and a landing's is for one site at its dose's pressure. The bonds and the prefactor are rev-vdW-DF2's, and the prefactor goes with the electronic barrier at 300 °C. The lists of fastest steps rank only scissions, chosen transfers and desorption, and not additions or most other reverse steps, which may be faster.", "cycle": {"simulation": "rev-vdW-DF2's at 400 °C", "outcome": "no growth of CoSi2, with solid SiC favoured", "route": "A closed route for one unit of film, which doesn't run at any useful rate. It's pieced together from the commonest steps in any of that simulation's cycles, with a preference for taking up a co-reactant and for ordinary by-products.", "net": {"reaction": "Co(iPr-amd)2(g) + 2 SiH4(g) → CoSi2(s) + 2 HiPr-amd(g) + 3 H2(g)", "electronic energy, and free energy at 200, 300 and 400 °C with each gas at 1 bar, in eV": {"rev-vdW-DF2": [-3.67, -4.82, -5.08, -5.34], "r²SCAN+rVV10": [-2.99, -4.15, -4.4, -4.66], "optB88-vdW": [-3.09, -4.25, -4.5, -4.76], "RPBE": [-3.19, -4.35, -4.6, -4.86]}, "agreement": "The functionals agree on the sign at 300 °C, where they differ by up to 0.68 eV, or 15% of its mean size.", "by_other_methods": {"about": "Enthalpy at 298 K, partly from measurement. The gases and the solid's free atoms are in each method, in Gaussians, with rev-vdW-DF2's vibrations. The atoms condense by their elements' measured enthalpies of sublimation (CRC Handbook, 2000), and a compound forms from its elements in rev-vdW-DF2. It has no spin–orbit coupling, whose lowering of a heavy atom would put deposition further downhill. No rate or simulation uses it. Against the tabulated enthalpies of 12 reductions of gaseous halides and oxides by H₂, the mean absolute error was 0.46 eV (20% of the mean size) in ωB97M-V, 0.55 (23%) in ωB97M(2) and 0.35 (15%) in CCSD(T). So ωB97M-V missed our pass mark (0.5 eV and 15%). On the 26 reactions by which the slabs' methods were checked, the mean absolute error was 0.72 eV (21% of the mean size) in ωB97M-V, 0.85 (25%) in ωB97M(2) and 0.32 (9.4%) in CCSD(T). On the 3 that burn ligands, the mean absolute error was 1.68 eV (2.7% of the mean size) in ωB97M-V, 1.68 (2.7%) in ωB97M(2) and 0.32 (2.1%) in CCSD(T) (on the 1 that gave a value). No scored case had Rh or Ir. The double hybrid ωB97M(2) can break down on Ni and Co complexes: it gives 4.0 eV for Ni(CO)4 → Ni + 4 CO, over twice CCSD(T)'s 1.9. No scored case had Co.", "enthalpy_at_25_°C_eV": {"ωB97M-V": -2.95, "ωB97M(2)": -2.73}}}, "doses": [{"dose": "Co(iPr-amd)2", "sum": "Co(iPr-amd)2(g) + 4 Si* → CoSi2(s) + 2 SiN(C(CH3)(NCH(CH3)2))(CH(CH3)2)*", "steps": [{"step": "Co(iPr-amd)2(g) → Co(iPr-amd)2*", "rev-vdW-DF2": [-2.75, 0.0, 3.6, 3.6, 3.6], "r²SCAN+rVV10": [-2.38, 0.0, 3.6, 3.6, 3.6], "optB88-vdW": [-2.88, 0.0, 3.6, 3.6, 3.6], "RPBE": [0.94, 0.94, -16.7, -14.8, -13.4]}, {"step": "Co(iPr-amd)2* → Co(iPr-amd)* + iPr-amd*", "note": "Its top is the highest of several saddles. In DFT further bonds parted beyond its top.", "rev-vdW-DF2": [-3.17, 0.55, 7.4, 8.4, 9.0], "r²SCAN+rVV10": [-3.31, 0.33, 9.7, 10.2, 10.6], "optB88-vdW": [-2.94, 0.47, 8.2, 9.0, 9.6], "RPBE": [-3.39, 0.47, 8.2, 9.0, 9.6], "bonds_at_the_saddle": "Co–N 3.02 Å", "log10_prefactor": 13.1}, {"step": "Co(iPr-amd)* → Co* + iPr-amd*", "rev-vdW-DF2": [-0.39, 0.38, 8.5, 9.1, 9.6], "r²SCAN+rVV10": [-0.41, 0.37, 8.6, 9.2, 9.7], "optB88-vdW": [-0.41, 0.4, 8.3, 9.0, 9.5], "RPBE": [-0.44, 0.56, 6.6, 7.5, 8.2], "bonds_at_the_saddle": "Co–N 2.32 Å", "log10_prefactor": 12.5}, {"step": "iPr-amd* + Si* → SiN(C(CH3)(NCH(CH3)2))(CH(CH3)2)*", "times": "2", "rev-vdW-DF2": [-0.33, 0.6, 6.8, 7.8, 8.6], "r²SCAN+rVV10": [-0.32, 0.78, 4.8, 6.2, 7.2], "optB88-vdW": [-0.23, 0.7, 5.7, 6.9, 7.8], "RPBE": [-0.54, 0.48, 8.0, 8.8, 9.4], "bonds_at_the_saddle": "N–Si 2.31 Å", "log10_prefactor": 13.1}, {"step": "Co* → Co(s)", "reaction_energy_eV": {"rev-vdW-DF2": 1.18, "r²SCAN+rVV10": 1.08, "optB88-vdW": 1.07, "RPBE": 1.26}}, {"step": "1/2 Co(s) + Si* → 1/2 CoSi2(s)", "times": "2", "reaction_energy_eV": {"rev-vdW-DF2": -0.68, "r²SCAN+rVV10": -0.55, "optB88-vdW": -0.61, "RPBE": -0.56}}]}, {"dose": "SiH4", "sum": "2 SiN(C(CH3)(NCH(CH3)2))(CH(CH3)2)* + 2 SiH4(g) → 2 HiPr-amd(g) + 3 H2(g) + 4 Si*", "steps": [{"step": "SiN(C(CH3)(NCH(CH3)2))(CH(CH3)2)* → iPr-amd* + Si*", "times": "2", "rev-vdW-DF2": [0.33, 0.93, 3.3, 5.0, 6.2], "r²SCAN+rVV10": [0.32, 1.1, 1.5, 3.5, 4.9], "optB88-vdW": [0.23, 0.93, 3.3, 5.0, 6.2], "RPBE": [0.54, 1.03, 2.3, 4.1, 5.4], "bonds_at_the_saddle": "N–Si 2.31 Å", "log10_prefactor": 13.2}, {"step": "SiH4(g) → SiH3* + H*", "times": "2", "note": "No minimum was found for SiH4*, whose pieces stand for it.", "rev-vdW-DF2": [-1.28, 0.0, 5.2, 5.1, 5.1], "r²SCAN+rVV10": [-1.64, 0.0, 5.2, 5.1, 5.1], "optB88-vdW": [-1.17, 0.0, 5.2, 5.1, 5.1], "RPBE": [-0.72, 0.0, 5.2, 5.1, 5.1]}, {"step": "SiH3* → SiH2* + H*", "times": "2", "rev-vdW-DF2": [0.03, 0.17, 11.9, 12.2, 12.4], "r²SCAN+rVV10": [-0.13, 0.16, 12.1, 12.3, 12.5], "optB88-vdW": [0.15, 0.2, 11.6, 11.9, 12.2], "RPBE": [0.06, 0.19, 11.7, 12.0, 12.3], "bonds_at_the_saddle": "Si–H 2.33 Å", "log10_prefactor": 13.7}, {"step": "SiH2* → SiH* + H*", "times": "2", "rev-vdW-DF2": [-0.36, 0.02, 12.9, 12.9, 12.9], "r²SCAN+rVV10": [-0.53, 0.0, 13.0, 13.1, 13.1], "optB88-vdW": [-0.28, 0.09, 12.2, 12.3, 12.4], "RPBE": [-0.4, 0.0, 13.0, 13.1, 13.1], "bonds_at_the_saddle": "Si–H 2.02 Å", "log10_prefactor": 13.1}, {"step": "SiH* → Si* + H*", "times": "2", "rev-vdW-DF2": [0.36, 0.63, 7.0, 8.1, 8.9], "r²SCAN+rVV10": [0.41, 0.77, 5.5, 6.9, 7.9], "optB88-vdW": [0.27, 0.56, 7.8, 8.8, 9.5], "RPBE": [0.41, 0.68, 6.4, 7.7, 8.5], "bonds_at_the_saddle": "Si–H 2.20 Å", "log10_prefactor": 13.7}, {"step": "iPr-amd* + H* → HiPr-amd*", "times": "2", "rev-vdW-DF2": [0.16, 0.88, 3.8, 5.4, 6.5], "r²SCAN+rVV10": [0.2, 0.97, 2.8, 4.6, 5.8], "optB88-vdW": [0.15, 0.92, 3.3, 5.0, 6.2], "RPBE": [0.36, 0.86, 4.0, 5.6, 6.7], "bonds_at_the_saddle": "N–H 1.37 Å", "log10_prefactor": 13.1}, {"step": "HiPr-amd* → HiPr-amd(g)", "times": "2", "rev-vdW-DF2": [1.73, 1.73, 2.6, 5.7, 7.8], "r²SCAN+rVV10": [2.03, 2.03, -0.7, 3.0, 5.5], "optB88-vdW": [1.84, 1.84, 1.4, 4.7, 7.0], "RPBE": [-0.37, 0.0, 13.0, 13.1, 13.1], "log10_prefactor": 20.9}, {"step": "2 H* → H2*", "times": "3", "rev-vdW-DF2": [0.13, 0.34, 10.7, 11.4, 11.8], "r²SCAN+rVV10": [0.29, 0.49, 9.2, 10.1, 10.7], "optB88-vdW": [0.09, 0.34, 10.7, 11.4, 11.8], "RPBE": [0.07, 0.31, 11.1, 11.7, 12.1], "bonds_at_the_saddle": "H–H 1.38 Å", "log10_prefactor": 14.4}, {"step": "H2* → H2(g)", "times": "3", "rev-vdW-DF2": [0.39, 0.39, 11.3, 11.8, 12.2], "r²SCAN+rVV10": [0.52, 0.52, 9.9, 10.7, 11.2], "optB88-vdW": [0.36, 0.36, 11.6, 12.1, 12.4], "RPBE": [0.22, 0.22, 13.0, 13.1, 13.1], "log10_prefactor": 15.3}]}]}, "competing_reactions": {"fastest_steps_of_each_reactant_and_ligand": {"Co(iPr-amd)2*": [{"step": "Co(iPr-amd)2* → Co(iPr-amd)* + iPr-amd*", "values": "as above"}, {"step": "Co(iPr-amd)2* + H* → Co(iPr-amd)* + HiPr-amd*", "note": "Its top is the highest of several saddles.", "rev-vdW-DF2": [-3.0, 0.59, 7.1, 8.1, 8.9], "r²SCAN+rVV10": [-3.11, 0.73, 5.7, 6.9, 7.8], "optB88-vdW": [-2.78, 0.62, 6.8, 7.9, 8.6], "RPBE": [-3.03, 0.63, 6.8, 7.8, 8.6], "bonds_at_the_saddle": "Co–N 1.96 Å, N–H 1.52 Å", "log10_prefactor": 13.3}, {"step": "Co(iPr-amd)2* → Co(CH3CH(CH3)NC(CH2)NCH(CH3)CH3)(iPr-amd)* + H*", "rev-vdW-DF2": [-0.19, 0.56, 7.1, 8.0, 8.5], "r²SCAN+rVV10": [-0.34, 0.2, 11.0, 11.1, 11.2], "optB88-vdW": [-0.14, 0.57, 7.0, 7.8, 8.4], "RPBE": [-0.18, 0.8, 4.5, 5.8, 6.7], "bonds_at_the_saddle": "C–H 1.48 Å", "log10_prefactor": 12.9}, {"step": "Co(iPr-amd)2* → Co(iPr-amd)2(g)", "rev-vdW-DF2": [2.75, 2.75, -6.0, -1.0, 2.5], "r²SCAN+rVV10": [2.38, 2.38, -2.1, 2.2, 5.2], "optB88-vdW": [2.88, 2.88, -7.4, -2.1, 1.5], "RPBE": [-0.94, 0.0, 13.0, 13.1, 13.1], "log10_prefactor": 23.2}], "iPr-amd*": [{"step": "iPr-amd* → CH3CH(CH3)NCCH3* + CH3CH(CH3)N*", "rev-vdW-DF2": [-1.03, 0.7, 5.8, 7.0, 7.8], "r²SCAN+rVV10": [-1.13, 0.62, 6.7, 7.7, 8.4], "optB88-vdW": [-1.13, 0.71, 5.7, 6.9, 7.7], "RPBE": [-1.1, 0.91, 3.5, 5.1, 6.2], "bonds_at_the_saddle": "C–N 1.94 Å", "log10_prefactor": 13.1}, {"step": "iPr-amd* → CH3CH(CH3)NC(CH2)NCH(CH3)CH3* + H*", "rev-vdW-DF2": [0.39, 1.01, 3.8, 5.3, 6.4], "r²SCAN+rVV10": [0.19, 0.97, 4.2, 5.6, 6.6], "optB88-vdW": [0.49, 1.18, 2.0, 3.8, 5.1], "RPBE": [0.95, 1.54, -1.8, 0.7, 2.4], "bonds_at_the_saddle": "C–H 1.58 Å", "log10_prefactor": 14.2}]}, "the_precursor_alone": {"about": "One dose and purge of the precursor on the clean face at 400 °C, in rev-vdW-DF2's simulation.", "gases_given_off_less_taken_up_per_nm2": {"H2(g)": 13, "HCN(g)": 2.0, "Co(iPr-amd)2(g)": -1.1, "C2H2(g)": 0.29}, "left_on_each_nm2": {"Si*": 6.9, "Co*": 3.9, "CHCC*": 2.9, "CHC(CH)N*": 1.9, "N*": 0.3, "SiN(C(CH3)(NCH(CH3)2))(CH(CH3)2)*": 0.12}, "one_of_its_routes": "Co(iPr-amd)2(g) → Co* + 3 CHC(CH)N* + HCN(g) + 2 CHCC* + 25/2 H2(g)", "steps": [{"step": "Co(iPr-amd)2(g) → Co(iPr-amd)2*", "values": "as above"}, {"step": "Co(iPr-amd)2* → Co(CH3CH(CH3)NC(CH2)NCH(CH3)CH3)(iPr-amd)* + H*", "values": "as above"}, {"step": "Co(CH3CH(CH3)NC(CH2)NCH(CH3)CH3)(iPr-amd)* → Co(iPr-amd)* + CH3CH(CH3)NC(CH2)NCH(CH3)CH3*", "note": "Its lowest proposed path had no saddle. Any further barrier is the height of a pose on that path over the lowest one.", "rev-vdW-DF2": [-2.59, 0.15, 11.0, 11.4, 11.6], "r²SCAN+rVV10": [-2.78, 0.0, 13.0, 13.1, 13.1], "optB88-vdW": [-2.3, 0.19, 10.6, 11.0, 11.3], "RPBE": [-2.26, 0.45, 7.8, 8.7, 9.4], "log10_prefactor": 12.7}, {"step": "Co(iPr-amd)* → Co* + iPr-amd*", "values": "as above"}, {"step": "CH3CH(CH3)NC(CH2)NCH(CH3)CH3* → CH3CH(CH3)NC(CH)NCH(CH3)CH3* + H*", "rev-vdW-DF2": [-0.13, 0.69, 7.4, 8.4, 9.1], "r²SCAN+rVV10": [-0.27, 0.7, 7.3, 8.4, 9.1], "optB88-vdW": [-0.05, 0.8, 6.3, 7.5, 8.4], "RPBE": [-0.04, 0.78, 6.5, 7.7, 8.5], "bonds_at_the_saddle": "C–H 1.75 Å", "log10_prefactor": 14.5}, {"step": "iPr-amd* → CH3CH(CH3)NCCH3* + CH3CH(CH3)N*", "values": "as above"}, {"step": "CH3CH(CH3)NC(CH)NCH(CH3)CH3* → CH3CH(CH3)NC(C)NCH(CH3)CH3* + H*", "rev-vdW-DF2": [-0.02, 0.39, 9.9, 10.5, 10.9], "r²SCAN+rVV10": [-0.07, 0.43, 9.5, 10.2, 10.7], "optB88-vdW": [-0.02, 0.42, 9.6, 10.3, 10.7], "RPBE": [-0.03, 0.43, 9.5, 10.2, 10.7], "bonds_at_the_saddle": "C–H 1.72 Å", "log10_prefactor": 14.0}, {"step": "CH3CH(CH3)NC(C)NCH(CH3)CH3* → CH3CH(CH3)NCC* + CH3CH(CH3)N*", "rev-vdW-DF2": [0.1, 0.75, 5.7, 7.1, 8.0], "r²SCAN+rVV10": [0.14, 0.77, 5.6, 6.9, 7.9], "optB88-vdW": [-0.04, 0.68, 6.5, 7.7, 8.6], "RPBE": [-0.18, 0.68, 6.6, 7.8, 8.6], "bonds_at_the_saddle": "C–N 2.14 Å", "log10_prefactor": 13.7}, {"step": "CH3CH(CH3)NCCH3* → CH3CH(CH2)NCCH3* + H*", "rev-vdW-DF2": [0.25, 0.86, 4.8, 6.2, 7.2], "r²SCAN+rVV10": [0.1, 0.82, 5.2, 6.5, 7.5], "optB88-vdW": [0.34, 0.96, 3.7, 5.3, 6.4], "RPBE": [0.44, 1.01, 3.2, 4.9, 6.1], "bonds_at_the_saddle": "C–H 1.59 Å", "log10_prefactor": 13.7}, {"step": "CH3CH(CH2)NCCH3* → CH3C(CH2)NCCH3* + H*", "rev-vdW-DF2": [0.32, 0.91, 4.5, 5.9, 6.9], "r²SCAN+rVV10": [0.3, 0.96, 3.9, 5.4, 6.5], "optB88-vdW": [0.33, 0.98, 3.7, 5.3, 6.3], "RPBE": [0.48, 1.15, 1.9, 3.8, 5.1], "bonds_at_the_saddle": "C–H 1.49 Å", "log10_prefactor": 13.9}, {"step": "CH3C(CH2)NCCH3* → CH3CNC(CH2)CH2* + H*", "rev-vdW-DF2": [0.1, 0.63, 7.8, 8.7, 9.4], "r²SCAN+rVV10": [-0.12, 0.45, 9.8, 10.4, 10.8], "optB88-vdW": [0.21, 0.82, 5.8, 7.1, 8.0], "RPBE": [0.32, 0.81, 5.9, 7.2, 8.1], "bonds_at_the_saddle": "C–H 1.48 Å", "log10_prefactor": 14.3}, {"step": "CH3CNC(CH2)CH2* → CH2C(CH2)NCCH2* + H*", "rev-vdW-DF2": [0.21, 0.58, 7.2, 8.2, 8.8], "r²SCAN+rVV10": [0.06, 0.51, 8.0, 8.8, 9.4], "optB88-vdW": [0.31, 0.68, 6.2, 7.3, 8.1], "RPBE": [0.33, 0.8, 4.9, 6.3, 7.2], "bonds_at_the_saddle": "C–H 1.54 Å", "log10_prefactor": 13.3}, {"step": "CH2C(CH2)NCCH2* → CH2CNCCH2* + CH2*", "rev-vdW-DF2": [-0.09, 1.37, -0.5, 2.0, 3.7], "r²SCAN+rVV10": [-0.14, 1.38, -0.6, 1.9, 3.6], "optB88-vdW": [-0.13, 1.43, -1.1, 1.5, 3.2], "RPBE": [-0.11, 1.42, -1.0, 1.5, 3.3], "bonds_at_the_saddle": "C–C 2.17 Å", "log10_prefactor": 14.0}, {"step": "CH3CH(CH3)NCC* → CH3CH(CH3)N* + C2*", "rev-vdW-DF2": [-0.35, 0.59, 7.5, 8.5, 9.3], "r²SCAN+rVV10": [-0.57, 0.56, 7.8, 8.8, 9.5], "optB88-vdW": [-0.42, 0.61, 7.3, 8.4, 9.2], "RPBE": [-0.5, 0.54, 8.1, 9.0, 9.7], "bonds_at_the_saddle": "C–N 1.92 Å", "log10_prefactor": 13.8}, {"step": "CH2CNCCH2* → CH2CNCCH* + H*", "rev-vdW-DF2": [0.51, 0.89, 4.6, 6.0, 7.1], "r²SCAN+rVV10": [0.38, 0.85, 5.0, 6.3, 7.3], "optB88-vdW": [0.57, 0.98, 3.6, 5.2, 6.4], "RPBE": [0.66, 1.04, 3.0, 4.7, 5.9], "bonds_at_the_saddle": "C–H 1.71 Å", "log10_prefactor": 13.8}, {"step": "CH3CH(CH3)N* → CH3CH(CH2)N* + H*", "times": "3", "rev-vdW-DF2": [0.39, 1.16, 1.3, 3.3, 4.6], "r²SCAN+rVV10": [0.17, 1.17, 1.1, 3.1, 4.5], "optB88-vdW": [0.52, 1.25, 0.3, 2.4, 3.9], "RPBE": [0.69, 1.32, -0.4, 1.8, 3.4], "bonds_at_the_saddle": "C–H 1.62 Å", "log10_prefactor": 13.4}, {"step": "CH3CH(CH2)N* → CH3CH(CH)N* + H*", "times": "3", "rev-vdW-DF2": [0.05, 0.44, 9.5, 10.1, 10.6], "r²SCAN+rVV10": [0.04, 0.47, 9.1, 9.8, 10.4], "optB88-vdW": [0.02, 0.46, 9.2, 9.9, 10.4], "RPBE": [0.14, 0.49, 8.9, 9.7, 10.2], "bonds_at_the_saddle": "C–H 1.79 Å", "log10_prefactor": 14.0}, {"step": "CH3CH(CH)N* → CH3C(CH)N* + H*", "times": "3", "rev-vdW-DF2": [-0.01, 0.7, 7.6, 8.6, 9.3], "r²SCAN+rVV10": [-0.18, 0.65, 8.0, 9.0, 9.7], "optB88-vdW": [0.06, 0.8, 6.5, 7.7, 8.6], "RPBE": [-0.01, 0.7, 7.5, 8.5, 9.3], "bonds_at_the_saddle": "C–H 1.48 Å", "log10_prefactor": 14.7}, {"step": "CH2CNCCH* → CHCN* + CH2C*", "rev-vdW-DF2": [0.34, 1.58, -2.3, 0.6, 2.6], "r²SCAN+rVV10": [0.32, 1.62, -2.7, 0.3, 2.4], "optB88-vdW": [0.16, 1.48, -1.2, 1.5, 3.4], "RPBE": [0.11, 1.25, 1.3, 3.5, 5.1], "bonds_at_the_saddle": "N–C 2.24 Å", "log10_prefactor": 14.5}, {"step": "CH3C(CH)N* → CH2C(CH)N* + H*", "times": "3", "rev-vdW-DF2": [0.02, 0.98, 3.6, 5.2, 6.3], "r²SCAN+rVV10": [-0.2, 1.01, 3.3, 4.9, 6.1], "optB88-vdW": [0.13, 1.01, 3.3, 4.9, 6.0], "RPBE": [0.29, 1.11, 2.3, 4.1, 5.3], "bonds_at_the_saddle": "C–H 1.74 Å", "log10_prefactor": 13.8}, {"step": "CH2C(CH)N* → CHC(CH)N* + H*", "times": "3", "rev-vdW-DF2": [0.32, 0.62, 7.8, 8.8, 9.5], "r²SCAN+rVV10": [0.28, 0.67, 7.3, 8.4, 9.1], "optB88-vdW": [0.33, 0.66, 7.4, 8.4, 9.2], "RPBE": [0.36, 0.68, 7.2, 8.3, 9.1], "bonds_at_the_saddle": "C–H 1.82 Å", "log10_prefactor": 14.2}, {"step": "CHCN* → CN* + CH*", "rev-vdW-DF2": [0.31, 1.22, 0.4, 2.6, 4.1], "r²SCAN+rVV10": [0.13, 1.36, -1.1, 1.3, 3.1], "optB88-vdW": [0.3, 1.19, 0.7, 2.8, 4.3], "RPBE": [0.24, 1.2, 0.6, 2.7, 4.3], "bonds_at_the_saddle": "C–C 2.38 Å", "log10_prefactor": 13.3}, {"step": "CH2C* → CHC* + H*", "rev-vdW-DF2": [0.41, 1.16, 2.1, 4.0, 5.4], "r²SCAN+rVV10": [0.14, 0.96, 4.3, 5.8, 6.9], "optB88-vdW": [0.56, 1.36, 0.0, 2.3, 3.9], "RPBE": [0.53, 1.21, 1.6, 3.6, 5.1], "bonds_at_the_saddle": "C–H 1.55 Å", "log10_prefactor": 14.3}, {"step": "CHC* → C2* + H*", "rev-vdW-DF2": [0.43, 1.29, 0.8, 3.1, 4.6], "r²SCAN+rVV10": [0.31, 1.4, -0.4, 2.0, 3.7], "optB88-vdW": [0.41, 1.31, 0.6, 2.9, 4.5], "RPBE": [0.49, 1.3, 0.7, 2.9, 4.5], "bonds_at_the_saddle": "C–H 1.61 Å", "log10_prefactor": 14.4}, {"step": "CH2* → CH* + H*", "rev-vdW-DF2": [0.41, 1.3, 0.5, 2.7, 4.3], "r²SCAN+rVV10": [0.22, 1.42, -0.8, 1.7, 3.4], "optB88-vdW": [0.49, 1.29, 0.6, 2.8, 4.4], "RPBE": [0.45, 1.3, 0.5, 2.7, 4.3], "bonds_at_the_saddle": "C–H 1.68 Å", "log10_prefactor": 14.1}, {"step": "CN* + H* → HCN*", "rev-vdW-DF2": [-0.37, 0.52, 7.4, 8.3, 9.0], "r²SCAN+rVV10": [-0.22, 0.87, 3.7, 5.3, 6.4], "optB88-vdW": [-0.38, 0.52, 7.4, 8.3, 9.0], "RPBE": [-0.41, 0.55, 7.1, 8.1, 8.8], "bonds_at_the_saddle": "C–H 1.75 Å", "log10_prefactor": 12.9}, {"step": "HCN* → HCN(g)", "rev-vdW-DF2": [1.46, 1.46, 2.2, 4.8, 6.6], "r²SCAN+rVV10": [1.75, 1.75, -0.9, 2.2, 4.4], "optB88-vdW": [1.39, 1.39, 3.0, 5.4, 7.1], "RPBE": [0.78, 0.78, 9.4, 10.7, 11.7], "log10_prefactor": 17.6}, {"step": "C2* + CH* → CHCC*", "times": "2", "rev-vdW-DF2": [-0.5, 1.14, 1.1, 3.2, 4.7], "r²SCAN+rVV10": [-0.31, 1.44, -2.0, 0.6, 2.4], "optB88-vdW": [-0.46, 1.14, 1.2, 3.3, 4.7], "RPBE": [-0.43, 1.18, 0.7, 2.9, 4.4], "bonds_at_the_saddle": "C–C 2.26 Å", "log10_prefactor": 13.3}, {"step": "2 H* → H2*", "times": "25/2", "values": "as above"}, {"step": "H2* → H2(g)", "times": "25/2", "values": "as above"}]}, "by_thermodynamics": {"about": "Each reactant's most favourable overall reaction by itself or with the film, whatever its rate, among the calculated solids and this network's gases, by rev-vdW-DF2's free energy at 300 °C.", "Co(iPr-amd)2": {"reaction": "20 CoSi2(s) + Co(iPr-amd)2(g) → Si3N4(s) + 21 CoSi(s) + 16 SiC(s) + 17 H2(g)", "electronic energy, and free energy at 200, 300 and 400 °C with each gas at 1 bar, in eV": {"rev-vdW-DF2": [-10.47, -21.76, -23.35, -24.94], "r²SCAN+rVV10": [-9.68, -20.98, -22.57, -24.15], "optB88-vdW": [-11.3, -22.59, -24.18, -25.77], "RPBE": [-4.65, -15.94, -17.53, -19.12]}, "agreement": "The functionals agree on the sign at 300 °C, where they differ by up to 6.65 eV, or 30% of its mean size."}, "SiH4": {"reaction": "SiH4(g) → Si(s) + 2 H2(g)", "electronic energy, and free energy at 200, 300 and 400 °C with each gas at 1 bar, in eV": {"rev-vdW-DF2": [-0.24, -0.74, -0.84, -0.94], "r²SCAN+rVV10": [-0.18, -0.69, -0.78, -0.88], "optB88-vdW": [-0.2, -0.7, -0.8, -0.9], "RPBE": [0.0, -0.51, -0.6, -0.7]}, "agreement": "The functionals agree on the sign at 300 °C, where they differ by up to 0.24 eV, or 32% of its mean size."}}, "decomposition_in_the_gas": {"method": "Single points in Gaussian bases in our DFT code, on PBE0-D3(BJ) structures, for the single steps that a search with the learned potential OrbMol-v2 found likeliest. Saddles have transition-state theory's rates, and bonds that break without one a ceiling, from rejoining at every collision. The rates are for 10 Pa of the vapour in 100 Pa of N2, and are forward ones alone, so less is lost where the products rejoin. Surfaces, chains and routes of several steps aren't counted, and can be far faster. Against 5 measured rates of silanes' and aluminium alkyls' eliminations at high pressure, the rates were off by a mean factor of 18.1 in ωB97M-V, 19.8 in PBE0-D3(BJ) and 86.0 in r²SCAN-D4. As free-energy barriers, in ωB97M-V, 8 differences between them of over 0.2 eV (0.68 on average) were 29% off, and 100% had the right sign. So ωB97M-V missed our pass mark (tenfold, with differences under 50% off and 85% right in sign). No transition metal's rate was checked, nor the slowing at low pressure. These rates aren't in the simulation.", "Co(iPr-amd)2": {"fastest_at_400_°C": "Co(iPr-amd)2 → CoH(iPr-amd) + CH3CH(CH3)NC(CH3)NC(CH3)CH3", "log10 of the calculated channels' forward rate per second at 200, 300 and 400 °C": {"ωB97M-V": [-5.5, -2.3, 0.0], "PBE0-D3(BJ)": [-6.2, -1.9, 0.3], "r²SCAN-D4": [-5.7, -0.9, 1.3], "ωB97M(2)": [-6.5, -2.5, -0.1]}}, "SiH4": {"fastest_at_400_°C": "SiH4 → SiH2 + H2", "doubts": ["This molecule is one of the check's. At 837 °C and high pressure, ωB97M-V's rate for single molecules is 7.4 times too slow."], "log10 of the calculated channels' forward rate per second at 200, 300 and 400 °C": {"ωB97M-V": [-13.9, -9.4, -6.3], "PBE0-D3(BJ)": [-14.8, -10.2, -6.9], "r²SCAN-D4": [-15.2, -10.5, -7.2], "ωB97M(2)": [-14.9, -10.2, -7.0], "CCSD(T)": [-14.4, -9.8, -6.7]}}}}, "simulated_growth": {"about": "Simulated every 25 °C. Growth is the metal's atoms a nm² in the last cycle, and counts from 0.15. It's unlimited, as in chemical vapour deposition, if it's over 30 or if a dose of the precursor by itself still deposits over a quarter as much after 200 to 1,900 s of it, on the shared steps, which lack any traps or routes that this cycle's add. That deposit may then still be changing, by tenfold or more. What one reactant deposits otherwise is named at about that share, and etching is a net loss of the metal. Such rates assume an endless supply of gas. Self-limited growth needn't be saturated, since the cycle may clear the residues that stop a reactant by itself. A window is where growth is self-limited, the metal's share of the deposit is within 9 at.% of the film's, the precursor doesn't go on depositing with its residues, and no foreign solid is named. One is named only if it's favoured at the end of every dose (in unlimited growth, of the precursor's), among the elements and the incomplete set of compounds, nearly all binary, that were calculated. The face also has to hold over one atom a nm² of each of its foreign elements, even if only in whole ligands, so a solid may be favoured within a window too. Of several, the one that gains most for each of its atoms is named, though another may be more stable. All four functionals put every checked deposition from a halide, a carbonyl or RuO4 too far uphill, by about half of its enthalpy's mean size, so a lack of growth, or etching, may be false even where they agree.", "doubt": "As the precursor lands, a ligand already lets go of much of its hold on the metal, so its binding includes that, and its first barriers aren't those of the whole molecule. Whether a search finds such a form is partly chance, and can make similar precursors' binding differ by over 2 eV. The precursor's carbon has no sink in the model's main runs, so any that stays shuts the face, and limits the growth by assumption. A lack of deposition by the precursor alone, or a window's upper end, is therefore no sign that it's stable. In the other limit, if its carbon can also become graphite with no barrier, which may be too easy, the precursor alone first goes on depositing at 375 °C in rev-vdW-DF2. Only bare C atoms and chains become graphite, so any other fragments can jam the face, and delay that by over 100 K. Each functional takes free Co(iPr-amd)2 at its own lowest spin, with 1 unpaired electron in rev-vdW-DF2, but 3 in r²SCAN+rVV10 and 3 in RPBE. On the face they all began from rev-vdW-DF2's spin, so one that favours another may bind it too weakly, by up to several tenths of an eV.", "rev-vdW-DF2": {"outcomes": {"50 °C": "no growth of CoSi2, with solid SiC favoured", "75 to 150 °C": "no growth of CoSi2, with solid C favoured", "175 to 275 °C": "no growth of CoSi2, with solid SiC favoured", "300 to 350 °C": "no growth of CoSi2, with solid Si3N4 favoured", "375 to 550 °C": "no growth of CoSi2, with solid SiC favoured", "575 to 600 °C": "no growth of CoSi2, with solid C favoured", "625 to 650 °C": "no growth of CoSi2, with solid SiC favoured"}, "°C": [100, 150, 200, 250, 300, 350, 400], "Co in a cycle": [0, 0, 0, 0, 0, 0, 0], "Si in a cycle": [0.0091, 0, 0, 0, 0, 0, 0], "Co from the precursor alone, with no sink for its carbon": [0, 0, 0, 0, 0, 0, 0], "Co from the precursor alone, if its residues can form solids, and its carbon graphite, with no barrier": [0, 0, 0, 0, 0, 0.015, 0.95], "still_changing_in_the_last_cycle": "100 °C", "C left in broken ligands by its first dose": [29, 27, 22, 21, 21, 19, 15], "at_400_°C_where_the_cycles_give_no_growth": {"left_on_each_nm2": {"Si*": 15, "CHCC*": 5.2, "C2*": 0.074}, "most_limiting_step": "The face is still slowly filling with C, of which the doses remove less than they bring."}}, "r²SCAN+rVV10": {"outcomes": {"50 to 275 °C": "no growth of CoSi2, with solid SiC favoured", "300 to 400 °C": "no growth of CoSi2, with solid Si3N4 favoured", "425 to 650 °C": "no growth of CoSi2, with solid SiC favoured"}, "°C": [100, 150, 200, 250, 300, 350, 400], "Co in a cycle": [0, 0, 0, 0, 0, 0, 0], "Si in a cycle": [0, 0, 0, 0, 0, 0, 0], "Co from the precursor alone, with no sink for its carbon": [0, 0, 0, 0, 0, 0, 0], "Co from the precursor alone, if its residues can form solids, and its carbon graphite, with no barrier": [0, 0, 0, 0, 0, 0, 0.041], "still_changing_in_the_last_cycle": "75 °C", "C left in broken ligands by its first dose": [15, 14, 13, 13, 14, 13, 14], "at_400_°C_where_the_cycles_give_no_growth": {"left_on_each_nm2": {"Si*": 15, "CHCC*": 3.7, "N*": 1.5, "CHC(CH)N*": 0.73}, "most_limiting_step": "The face is still slowly filling with C, of which the doses remove less than they bring."}}, "optB88-vdW": {"outcomes": {"50 to 150 °C": "no growth of CoSi2, with solid C favoured", "175 to 250 °C": "no growth of CoSi2, with solid SiC favoured", "275 to 325 °C": "no growth of CoSi2, with solid Si3N4 favoured", "350 to 650 °C": "no growth of CoSi2, with solid SiC favoured"}, "°C": [100, 150, 200, 250, 300, 350, 400], "Co in a cycle": [0, 0, 0, 0, 0, 0, 0], "Si in a cycle": [0, 0, 0, 0, 0, 0, 0], "Co from the precursor alone, with no sink for its carbon": [0, 0, 0, 0, -0.0059, 0, 0], "Co from the precursor alone, if its residues can form solids, and its carbon graphite, with no barrier": [0, 0, 0, 0, 0, 0.45, 2.4], "C left in broken ligands by its first dose": [29, 28, 27, 20, 24, 21, 17], "at_400_°C_where_the_cycles_give_no_growth": {"left_on_each_nm2": {"Si*": 15, "CHCC*": 5.2, "C2*": 0.12}, "most_limiting_step": "The face is still slowly filling with C, of which the doses remove less than they bring."}}, "RPBE": {"outcomes": {"50 to 650 °C": "no growth of CoSi2"}, "°C": [100, 150, 200, 250, 300, 350, 400], "Co in a cycle": [0, 0, 0, 0, 0, 0, 0], "Si in a cycle": [0.0081, 0, 0, 0, 0, 0, 0], "Co from the precursor alone, with no sink for its carbon": [0, 0, 0, 0, 0, 0, "etches all within reach"], "Co from the precursor alone, if its residues can form solids, and its carbon graphite, with no barrier": [0, 0, 0, 0, 0, 0, 0], "still_changing_in_the_last_cycle": "100 to 125 °C", "C left in broken ligands by its first dose": [0, 0, 0, 0, 0, 0, 0], "at_400_°C_where_the_cycles_give_no_growth": {"left_on_each_nm2": {"Si*": 15}}}, "rev-vdW-DF2, if every adsorbate crowds every other": {"50 to 275 °C": "no growth of CoSi2, with solid C favoured", "300 to 325 °C": "no growth of CoSi2, with solid Si3N4 favoured", "350 to 575 °C": "no growth of CoSi2, with solid C favoured", "600 to 650 °C": "no growth of CoSi2"}}, "one_simulated_cycle": {"about": "Cycle 100 of rev-vdW-DF2's simulation at 400 °C, on each nm². Only the largest amounts are given.", "doses": [{"dose": "Co(iPr-amd)2", "gases_given_off_less_taken_up": {}, "left_after_its_purge": {"Si*": 15, "CHCC*": 5.2, "C2*": 0.074}, "change_in_solids": {}}, {"dose": "SiH4", "gases_given_off_less_taken_up": {}, "left_after_its_purge": {"Si*": 15, "CHCC*": 5.2, "C2*": 0.074}, "change_in_solids": {}}]}, "simulated_window_up_to_400_°C": {"rev-vdW-DF2": "none", "r²SCAN+rVV10": "none", "optB88-vdW": "none", "RPBE": "none", "agreement": "No functional has one.", "rev-vdW-DF2, if every adsorbate crowds every other": "none"}}